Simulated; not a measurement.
{"formula": "Co2Al5", "space_group": "P6_3/mmc", "property": "relaxed structure and ground state", "method": {"name": "MS2", "program": "VASP 6.6.1", "in_general": "The crystal is relaxed with density functional theory in VASP, a plane-wave PAW code, using MS2, a meta-GGA functional, with spin. DFT starts from a learned potential's guess (PET-MAD or PET-OMat) where that lies near the starting structure, and from the starting structure too where the guess goes far. A few collinear magnetic orders are tried wherever a moment survives, and the relaxation keeps the starting symmetry unless such an order lowers it. All this is at 0 K, for perfectly ordered crystals, without zero-point energy, spin–orbit coupling, a Hubbard U or long-range dispersion forces. VASP gives the energies, forces and stresses, and our own optimiser moves the atoms and the cell, with the stress corrected for the finite cutoff. In our tests, runs on one structure settled in states up to 0.17 eV per atom apart, and volumes were up to 8% too small."}, "structure": {"cell": {"a": 7.613, "c": 7.527}, "sites": [["Co", "2c", "1/3", "2/3", 0.25], ["Co", "6h", 0.8741, 0.7482, 0.25], ["Al", "2a", 0, 0, 0], ["Al", "6h", 0.5323, 0.0646, 0.25], ["Al", "12k", 0.1945, 0.389, 0.0596]], "relaxed_in": "MS2", "starting_structure": "a measured one from the Crystallography Open Database", "before_relaxation": {"space_group": "P6_3/mmc", "cell": {"a": 7.656, "c": 7.539}, "sites": [["Co", "2c", "1/3", "2/3", 0.25], ["Co", "6h", 0.872, 0.744, 0.25], ["Al", "2a", 0, 0, 0], ["Al", "6h", 0.533, 0.066, 0.25], ["Al", "12k", 0.196, 0.392, 0.061]]}}, "values": {"volume_Å3_per_atom": 13.49, "density_g_per_cm3": 4.44, "formation_energy_eV_per_atom": -0.367, "band_gap_eV": 0.0, "magnetic_order": "none"}, "measured": ["Measured at an unlisted temperature: a = 7.656 Å and c = 7.539 Å (Bradley and Cheng, Zeitschrift für Kristallographie, 1938; COD 1010445). Cells that old were often given in kX units, and so may be 0.2% too short. The relaxed volume is 1.3% smaller. In the measured cell, the relaxed fractional coordinates put every atom within 0.03 Å of its measured place."], "notes_on_the_results": {"notes": ["Relaxed Co₂Al₅: space group P6_3/mmc, 28 atoms in the primitive cell, 13.49 Å³ per atom, 4.44 g/cm³", "Neighbours: Co1 has 9 Al (6 at 2.32 and 3 at 2.62 Å). Co2 has 10 Al at 2.40 to 2.67 Å and 2 Co at 2.87 Å [icosahedron]. Al1 has 6 Co at 2.51 Å and 6 Al at 2.60 Å [icosahedron]. Al2 has 3 Co (2 at 2.40 and 1 at 2.62 Å) and 10 Al (4 at 2.74, 4 at 2.95 and 2 at 3.07 Å). Al3 has 4 Co (1 at 2.32, 1 at 2.50 and 2 at 2.67 Å) and 8 Al at 2.60 to 2.95 Å.", "Formation energy: −0.367 eV per atom, from ferromagnetic fcc Co (space group Fm-3m, not its usual form) and fcc Al (space group Fm-3m).", "Magnetism: no moments. No lower state came from starting with parallel or opposed spins.", "Band gap (MS2): none, so it is a metal. The density of states at the Fermi level, averaged over about 0.1 eV, is 0.13 per eV per atom."]}, "run_times": {"this_calculation": ["The learned potential PET-OMat, first guess at the structure, which DFT may not use (28 atoms): 12 s on 4 vCPUs (AMD EPYC).", "VASP, MS2 single point, 3 runs (28 atoms, light settings): from 13 min (5×5×5 k-mesh) to 20 min (150 k-points) on 4 vCPUs (AMD EPYC), summing to 49 min.", "VASP, MS2 single point, 7 runs: from 7.2 min (28 atoms, 5×5×5 k-mesh, spin-polarised, light settings) to 83 min (56 atoms, 75 k-points, spin-polarised, light settings) on 16 vCPUs, summing to 3.0 h.", "The learned potential PET-OMat, finite-difference Hessian to precondition DFT's relaxation (28 atoms): 9 s on 4 vCPUs (Intel Xeon).", "VASP, MS2 relaxation (28 atoms, 4×4×4 k-mesh, 4 steps): 23 min on 16 vCPUs (AMD EPYC).", "VASP, MS2 single point with band energies (28 atoms, 150 k-points, bands at 56 k-points): 17 min on 16 vCPUs (AMD EPYC).", "Together these used 62 vCPU-hours."]}}